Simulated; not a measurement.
{"formula": "BiCoSe", "space_group": "P2_13", "property": "Bader charges", "method": {"name": "r²SCAN, with Bader's analysis of the density", "program": "our DFT code", "known_error": "In our tests on over 100 crystals, our DFT code's and VASP's mean charges of an element differed by 0.01 e in the median, and by about 0.3 e at most, in perchlorates, where our DFT code's match a calculation with all the electrons."}, "notes": ["A Bader charge is not an oxidation state: in a salt it's usually smaller, and in an alloy it also counts how the atoms share the space.", "Our own script averages the atoms' charges, and gives any maximum of the density on a bond between two like atoms of a non-metal or metalloid to those atoms.", "The values leave out spin–orbit coupling.", "The remaining notes are on the crystal's structure and ground state.", "Without spin–orbit coupling, the gap in r²SCAN of a compound of Pb, Bi or Po can be far wider than the real one, as it is in PbTe and Bi₂Te₃.", "With spin–orbit coupling a gap in r²SCAN is usually too narrow, so it needn't be nearer the real one than the gap without.", "r²SCAN puts the magnetic metals Cr, Fe and Co too low in energy beside many of their compounds, so this crystal's energy above the hull may be too high."], "caution": "The crystal's structure or ground state is in some doubt; see the notes after the results.", "structure": {"cell": {"a": 6.133}, "sites": [["Bi", "4a", 0.3658, 0.3658, 0.3658], ["Co", "4a", 0.0172, 0.0172, 0.0172], ["Se", "4a", 0.6257, 0.6257, 0.6257]], "relaxed_in": "r²SCAN", "starting_structure": "a calculated one from the Alexandria database"}, "values": {"mean_charges_e": {"Bi": 0.47, "Co": 0.17, "Se": -0.65}, "mean_basin_volumes_Å3": {"Bi": 23.3, "Co": 12.6, "Se": 21.8}}, "ground_state": {"method": "r²SCAN", "program": "our DFT code", "energy_above_hull_meV_per_atom": 115, "magnetic_order": "none"}, "notes_on_the_results": {"notes": ["The remaining notes are on the crystal's structure and ground state.", "Learned potentials relaxed some other structures of this formula and put them higher, and DFT didn't calculate them, so one may still be lower."]}, "run_times": {"this_property": ["Our DFT code, r²SCAN single point with Bader charges (12 atoms, 250 k-points): 34 s on 4 vCPUs (Intel Xeon)."]}}